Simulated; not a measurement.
{"formula": "LaFeGa2", "space_group": "Cmcm", "property": "relaxed structure and formation energy", "method": {"name": "r²SCAN", "program": "dft", "known_error": "On magnetic metals in our tests, it missed measured formation enthalpies by 0.08 eV per atom and volumes by 2% on average. Its competing phases and elements may have used any of our builds. Put on one zero, their energies agreed within 0.13 meV per atom in nine of ten, but about one magnetic run in fifty ended in another state."}, "notes": ["The hull is built from a list of measured and predicted phases of these elements, in the same method. Most of those were relaxed by a learned potential and then loosely by DFT, which in a few left the potential's cell as it was.", "In our tests the cohesive energies of 22 transition metals missed by 0.4 eV per atom on average, and a compound carries its elements' errors in proportion.", "The states at the Fermi level are averaged over about 0.1 eV.", "The formation energy is relative to double hcp La, ferromagnetic bcc Fe and α-Ga.", "r²SCAN puts the magnetic metals Cr, Fe and Co too low in energy beside many of their compounds, so one that has been made can seem unstable, most of all where that element is among its competing phases. In our tests, the formation energies of CoSb, Co₂P, Zr₂Co, HfCo₂, FeGe, FeSi and Cr₃Si lay about 0.1 to 0.2 eV per atom above measured ones, but those of Pt's alloys with Cr or Fe (CrPt₃, FePt, FePt₃ and Fe₃Pt) lay about as far below.", "r²SCAN can give a metal moments that are too large, or that the real one lacks, and can choose the wrong order."], "values": {"formation_energy_eV_per_atom": -0.368, "energy_above_hull_meV_per_atom": 247, "cohesive_energy_eV_per_atom": 3.94, "band_gap_eV": 0.0, "states_at_fermi_level_per_eV_per_atom": 0.51, "unenhanced_sommerfeld_coefficient_mJ_per_K2_per_mol_of_atoms": 1.2, "density_g_per_cm3": 6.82, "volume_Å3_per_atom": 20.36, "magnetic_order": "antiferromagnetic", "kind_of_order_is_decided_in_this_method": true, "net_moment_μB_per_formula_unit": 0.0, "dimensions_of_bonding": 3, "is_polar": false, "nearest_neighbours_Å": {"Fe–Ga": 2.53, "La–Fe": 3.16}, "neighbours": {"La": "3 Fe (1 at 3.16 and 2 at 3.27 Å), 10 Ga (4 at 3.17, 2 at 3.44 and 4 at 3.51 Å) and 2 La at 3.75 Å", "Fe": "6 Ga (4 at 2.53 and 2 at 2.59 Å) and 3 La (1 at 3.16 and 2 at 3.27 Å)", "Ga": "3 Fe (2 at 2.53 and 1 at 2.59 Å), 3 Ga (1 at 2.63 and 2 at 3.05 Å) and 5 La (2 at 3.17, 1 at 3.44 and 2 at 3.51 Å)"}, "lowest_mixture_of_other_formulas": [{"formula": "LaGa2", "space_group": "P6/mmm", "share_of_atoms": 0.75, "formation_energy_eV_per_atom": -0.819, "structure_is_from": "the Materials Project"}, {"formula": "Fe", "share_of_atoms": 0.25}], "energy_above_that_mixture_meV_per_atom": 247}, "structure": {"cell": {"a": 4.122, "b": 11.406, "c": 6.926}, "sites": [["La", "4c", 0, 0.0627, 0.25], ["Fe", "4c", 0, 0.7857, 0.25], ["Ga", "8f", 0, 0.3415, 0.06]], "relaxed_in": "r²SCAN", "before_relaxation": {"source": "a guess, made by putting other elements into a known structure and scaling its cell", "space_group": "Cmcm", "cell": {"a": 4.298, "b": 10.457, "c": 6.888}, "sites": [["La", "4c", 0, 0.072, 0.25], ["Fe", "4c", 0, 0.791, 0.25], ["Ga", "8f", 0, 0.356, 0.056]]}}, "notes_on_the_results": {"notes": ["DFT reaches this structure both by itself and after a learned potential has taken the relaxation's first steps. No distortion of lower symmetry was looked for, except any that an order of spins or orbitals brings, so the crystal may be unstable against one.", "Another structure of this formula, one built by analogy with a form of LaNiGa₂, in space group Cmmm, lies 83 meV per atom below the crystal. That structure has a formation energy of −0.451 eV per atom and 20.9 Å³ per atom, and is listed with 8 atoms in its primitive cell. On its own mesh of k-points, that structure's gap is zero in r²SCAN."]}, "run_times": {"relaxation_and_ground_state": ["The learned potential PET-OMat, first guess at the structure, which DFT may not use (8 atoms): 7 s on 4 vCPUs (AMD EPYC).", "r²SCAN single point, 10 runs (8 atoms): from 10 s (72 k-points, spin-polarised) to 38 s (300 k-points, spin-polarised, light settings) on 4 vCPUs (AMD EPYC), summing to 3.6 min.", "r²SCAN single point, 13 runs (spin-polarised): from 10 s (16 atoms, 150 k-points, light settings) to 32 s (32 atoms, 72 k-points, light settings) on 16 vCPUs, summing to 3.9 min.", "r²SCAN relaxation, 6 runs (spin-polarised): from 10 s (8 atoms, 96 k-points, 3 steps) to 33 s (16 atoms, 270 k-points, 5 steps) on 16 vCPUs (AMD EPYC), summing to 1.9 min.", "r²SCAN single point with band energies (16 atoms, 270 k-points, bands at 147 k-points, spin-polarised): 65 s on 16 vCPUs (AMD EPYC).", "Together these used 2.1 vCPU-hours."]}}